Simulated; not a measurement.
{"formula": "Sr3Fe2PdO9", "space_group": "P-3m1", "property": "relaxed structure and formation energy", "method": {"name": "r²SCAN+U (U = 2.5 eV on Fe)", "program": "dft", "known_error": "On oxides and halides with a U in our tests, it missed measured formation enthalpies by 0.03 eV per atom and volumes by 1% on average. Its competing phases and elements may have used any of our builds. Put on one zero, their energies agreed within 0.13 meV per atom in nine of ten, but about one magnetic run in fifty ended in another state."}, "notes": ["The hull is built from a list of measured and predicted phases of these elements, in the same method. Most of those were relaxed by a learned potential and then loosely by DFT, which in a few left the potential's cell as it was.", "The energies of the metals with a U, and of O₂, F₂ and Cl₂, each have a shift that is fitted to measured formation enthalpies.", "The states at the Fermi level are averaged over about 0.1 eV.", "A label such as Sr1 counts that element's sites, in the structure's order.", "Our list of phases has no other structure of this formula, so none was compared.", "r²SCAN+U can choose the wrong magnetic order, or give one to a crystal that really has none."], "caution": "Some of these results are doubtful; see the notes after them.", "values": {"formation_energy_eV_per_atom": -2.028, "energy_above_hull_meV_per_atom": 35, "band_gap_eV": 0.0, "states_at_fermi_level_per_eV_per_atom": 0.3, "unenhanced_sommerfeld_coefficient_mJ_per_K2_per_mol_of_atoms": 0.7, "density_g_per_cm3": 5.91, "volume_Å3_per_atom": 11.7, "magnetic_order": "ferromagnetic", "kind_of_order_is_decided_in_this_method": true, "net_moment_μB_per_formula_unit": 8.35, "dimensions_of_bonding": 3, "is_polar": false, "nearest_neighbours_Å": {"Fe–O": 1.91, "Pd–O": 1.98, "Sr–O": 2.73}, "neighbours": {"Sr1": "12 O (6 at 2.73 and 6 at 2.74 Å) [SrO₁₂ cuboctahedron]", "Sr2": "12 O (9 at 2.74 and 3 at 2.77 Å) [SrO₁₂ cuboctahedron]", "Fe": "6 O (3 at 1.91 and 3 at 1.93 Å) [FeO₆ octahedron]", "Pd": "6 O at 1.98 Å [PdO₆ octahedron]", "O1": "2 Fe at 1.93 Å (180° apart) and 4 Sr (2 at 2.74 and 2 at 2.77 Å)", "O2": "1 Fe at 1.91 Å, 1 Pd at 1.98 Å (Fe–O–Pd 180°) and 4 Sr (1 at 2.73 and 3 at 2.74 Å)"}, "shortest_distances_of_other_pairs_Å": {"Sr–Fe": 3.35, "Sr–Pd": 3.35, "Sr–Sr": 3.86, "Fe–Fe": 3.86, "Fe–Pd": 3.9}, "lowest_mixture_of_other_formulas": [{"formula": "Sr4Fe3O10", "space_group": "I4/mmm", "share_of_atoms": 0.378, "formation_energy_eV_per_atom": -2.356, "structure_is_from": "Alexandria"}, {"formula": "SrFeO3", "space_group": "Pm-3m", "share_of_atoms": 0.333, "formation_energy_eV_per_atom": -2.236, "structure_is_from": "the Materials Project"}, {"formula": "Sr2Pd3O8", "space_group": "C2/m", "share_of_atoms": 0.289, "formation_energy_eV_per_atom": -1.48, "structure_is_from": "Alexandria"}], "energy_above_that_mixture_meV_per_atom": 35}, "structure": {"cell": {"a": 5.488, "c": 6.728}, "sites": [["Sr", "1a", 0, 0, 0], ["Sr", "2d", "1/3", "2/3", 0.3368], ["Fe", "2d", "1/3", "2/3", 0.8368], ["Pd", "1b", 0, 0, 0.5], ["O", "3e", 0.5, 0, 0], ["O", "6i", 0.1694, 0.8306, 0.6717]], "relaxed_in": "r²SCAN+U (U = 2.5 eV on Fe)", "before_relaxation": {"source": "a calculated one from the Alexandria database", "space_group": "P-3m1", "cell": {"a": 5.589, "c": 6.874}, "sites": [["Sr", "1a", 0, 0, 0], ["Sr", "2d", "1/3", "2/3", 0.3347], ["Fe", "2d", "1/3", "2/3", 0.8385], ["Pd", "1b", 0, 0, 0.5], ["O", "3e", 0.5, 0, 0], ["O", "6i", 0.168, 0.832, 0.6693]]}}, "notes_on_the_results": {"notes": ["A learned potential took the relaxation's first steps, and DFT finished it. Its relaxation looked for no distortion of lower symmetry, except any that an order of spins or orbitals brings. A separate calculation of its harmonic phonons, in the same method, gave an imaginary mode. That may mean that the crystal would distort at 0 K, but in a metal or a magnet it can also be only an error of that calculation. These values are for the structure as given.", "Through its 12 O, Sr1 shares faces with 6 Sr, 6 Fe and 2 Pd, and corners with 12 Sr. Through its 12 O, Sr2 shares faces with 6 Sr, 5 Fe and 3 Pd, and corners with 12 Sr. Through its 6 O, Fe shares faces with 8 Sr, and corners with 3 Fe (Fe–O–Fe 180°) and 3 Pd. Through its 6 O, Pd shares faces with 8 Sr, and corners with 6 Fe.", "The formation energy is relative to fcc Sr (ferromagnetic in r²SCAN, unlike the real metal; the moments lower that metal by about 8 meV per Sr atom), Fe's fitted energy, fcc Pd (ferromagnetic in r²SCAN, unlike the real metal; the moments lower that metal by about 10 meV per Pd atom) and O₂'s fitted energy.", "The relaxed crystal is itself among the listed phases, one from Alexandria.", "Occupations of the d shells' natural orbitals, out of 1 for each spin, with U = 2.5 eV on Fe: Fe, majority 1.00 × 3, 0.87 × 2 and minority 0.28 × 2, 0.18 × 3.", "The electrons with a U may settle in several states, and this is the lowest that a search found in this cell.", "The crystal comes out as a metal with its U, which suits insulators: a U favours moments, and an order of charges or orbitals that would open a gap can be missed."]}, "run_times": {"relaxation_and_ground_state": ["The learned potential PET-OMat, first guess at the structure, which DFT may not use (15 atoms): 9 s on 4 vCPUs (AMD EPYC).", "r²SCAN+U single point, 17 runs (15 atoms, spin-polarised): from 8 s (36 k-points, light settings) to 34 s (4×4×4 k-mesh) on 4 vCPUs (AMD EPYC), summing to 5.2 min.", "r²SCAN+U single point, 16 runs (spin-polarised): from 8 s (15 atoms, 384 k-points, light settings) to 3.2 min (60 atoms, 288 k-points) on 16 vCPUs (AMD EPYC), summing to 8.1 min.", "r²SCAN+U search for the lowest filling of the orbitals, 2 runs (15 atoms, 18 k-points, spin-polarised, light settings): 8 to 9 s each on 4 vCPUs (AMD EPYC).", "r²SCAN+U relaxation, 3 runs (spin-polarised): from 16 s (15 atoms, 288 k-points, 6 steps) to 3.6 min (60 atoms, 80 k-points, 7 steps) on 16 vCPUs (AMD EPYC), summing to 4.5 min.", "r²SCAN+U single point (15 atoms, 144 k-points, light settings): 9 s on 4 vCPUs (AMD EPYC).", "r²SCAN+U single point (30 atoms, 72 k-points, spin-polarised, light settings): 12 s on 16 vCPUs (AMD EPYC).", "r²SCAN+U single point with band energies, 2 runs (15 atoms, 1,152 k-points, spin-polarised): 23 s (bands at 23 k-points) and 29 s (bands at 131 k-points) on 16 vCPUs (AMD EPYC).", "Together these used 4.0 vCPU-hours."]}}